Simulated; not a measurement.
{"formula": "Nd2MgGe2", "space_group": "P4/mbm", "property": "plasma frequency and Fermi velocity", "method": {"name": "r²SCAN", "program": "Our DFT code and BoltzTraP2 26.3.1", "known_error": "In our tests on 28 metals, its plasma frequencies missed the measured ones by 13% in the median and were mostly too high, most of all in the magnets Fe and FeSn, at 1.7 and 2.6 times the measured."}, "notes": ["BoltzTraP2 interpolated the bands from 225 irreducible k-points. The sums over the Fermi surface are at 300 K, without spin–orbit coupling. The plasma frequency is Drude's, unscreened. All electrons are taken to have one mean free path λ, which isn't calculated. Correlations that make electrons heavier are left out.", "The remaining notes are on the crystal's structure and ground state.", "Nd is calculated as trivalent, with its 4f electrons held in the core, so their moment and levels are left out. Its PAW file is pslibrary's, regenerated with an added f projector that was set by agreement with VASP."], "values": {"plasma_frequency_eV": 2.48, "rms_fermi_velocity_1e5_m_per_s": 4.16, "resistivity_times_mean_free_path_1e-16_ohm_m2": 35.5, "lowest_plasma_frequency_eV": 2.21, "highest_plasma_frequency_eV": 2.94, "resistivity_times_mean_free_path_along_best_axis_1e-16_ohm_m2": 26.1, "resistivity_times_mean_free_path_along_worst_axis_1e-16_ohm_m2": 43.2}, "structure": {"cell": {"a": 7.465, "c": 4.392}, "sites": [["Nd", "4g", 0.179, 0.679, 0], ["Mg", "2b", 0, 0, 0.5], ["Ge", "4h", 0.3802, 0.8802, 0.5]], "relaxed_in": "r²SCAN", "starting_structure": "a calculated one from the Materials Project"}, "ground_state": {"method": "r²SCAN", "program": "our DFT code", "energy_above_hull_meV_per_atom": 0, "magnetic_order_without_4f_moments": "none"}, "notes_on_the_results": {"notes": ["The plasma frequency is 2.21 eV in the ab plane and 2.94 along c, with a root mean square of 2.48. On their own k-mesh, these sums have 0.33 states per eV and atom at the Fermi level.", "The resistivity times λ is 43.2 × 10⁻¹⁶ Ω m² in the ab plane and 26.1 along c, with a harmonic mean of 35.5."]}, "run_times": {"this_property": ["Our DFT code, r²SCAN single point with band energies (10 atoms, 180 k-points, bands at 42 k-points): 14 s on 4 vCPUs (AMD EPYC).", "Our DFT code, r²SCAN single point with band energies, 4 runs (10 atoms, 180 k-points): from 7 s (bands at 100 k-points) to 19 s (bands at 320 k-points) on 16 vCPUs (AMD EPYC), summing to 56 s.", "BoltzTraP2, band interpolation and Boltzmann transport, 3 runs (10 atoms): from 3 s (5 bands, 42 irreducible k-points) to 3 s (5 bands, 225 irreducible k-points) on 4 vCPUs (AMD EPYC), summing to 9 s.", "Together these used 16 vCPU-minutes."]}}